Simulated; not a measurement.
{"material": "amorphous Si₆₉Ca₃₁ oxide", "nominal_atomic_percent": {"Ca": 11.52, "O": 62.83, "Si": 25.65}, "how_its_cells_were_made": "The learned potential PET-MAD-S 1.6 cooled 6 melts of about 101 atoms (starting temperature 3900 to 4500 K) at 86 to 98 K/ps, with its pressure corrected to DFT's, to 45% of their starting temperature, and then to 300 K in a few ps. VASP, in r²SCAN+rVV10 without spin, then relaxed each glass's atoms and volume at 0 K. Springs kept the hot anions from pairing. So fast a quench leaves more disorder than a real glass has, and the composition may really crystallise or unmix.", "cell": "Number 6 of 6. One cell's values scatter about the glass's.", "atoms_in_the_cell": {"Ca": 12, "O": 64, "Si": 26}, "structure": {"method": "A learned potential's quench, last relaxed in r²SCAN+rVV10 by our DFT code.", "cubic_cell_side_angstrom": 11.212, "positions_angstrom": {"Ca": [[4.55, 5.17, 10.03], [0.84, 0.9, 0.54], [6.97, 3.55, 3.73], [4.03, 7.01, 2.69], [0.69, 8.65, 2.3], [10.54, 2.45, 4.4], [9.99, 7.23, 8.5], [4.11, 9.13, 5.58], [1.22, 4.96, 0.85], [0.76, 10.41, 6.99], [6.46, 6.67, 5.32], [9.51, 9.4, 11.1]], "O": [[1.29, 7.26, 4.79], [5.84, 8.55, 4.09], [9.76, 2.56, 9.66], [2.43, 4.96, 10.1], [5.75, 3.94, 0.75], [2.07, 6.47, 7.16], [9.73, 7.18, 11.01], [5.69, 8.79, 9.66], [8.84, 9.11, 8.87], [8.26, 9.59, 4.47], [0.68, 9.53, 11.21], [2.67, 9.08, 7.36], [9.96, 6.08, 2.25], [5.18, 2.26, 10.03], [8.75, 5.14, 9.31], [0.27, 4.59, 3.73], [8.16, 2.23, 2.46], [10.49, 11.12, 8.35], [2.98, 9.0, 3.21], [9.47, 0.77, 0.53], [10.04, 4.59, 0.22], [5.09, 6.41, 0.66], [7.05, 3.93, 7.95], [3.96, 0.12, 2.25], [2.83, 0.02, 4.55], [3.97, 7.13, 8.74], [2.64, 4.94, 2.6], [9.66, 0.32, 3.34], [9.63, 9.22, 2.11], [6.0, 4.45, 5.56], [6.53, 10.9, 3.01], [2.31, 4.77, 5.27], [1.36, 10.89, 2.34], [1.44, 7.77, 9.36], [1.92, 2.59, 3.83], [4.32, 10.99, 10.24], [3.3, 1.33, 8.46], [6.52, 1.99, 6.24], [4.59, 3.47, 7.63], [0.73, 1.15, 5.67], [1.93, 3.42, 7.93], [10.84, 9.27, 4.39], [3.26, 2.08, 5.97], [8.12, 11.15, 7.07], [8.21, 0.29, 9.62], [6.34, 6.29, 8.92], [10.01, 6.72, 4.73], [5.73, 8.12, 6.99], [5.7, 0.38, 8.08], [1.58, 7.19, 0.83], [7.72, 5.71, 0.84], [5.57, 9.75, 0.87], [10.87, 2.2, 2.13], [8.19, 6.3, 7.04], [6.05, 10.71, 5.56], [7.63, 2.55, 10.88], [9.01, 4.32, 4.24], [1.2, 2.79, 10.57], [0.02, 4.65, 9.08], [5.89, 1.25, 1.1], [10.98, 8.28, 6.79], [6.1, 5.52, 2.94], [3.3, 8.79, 10.97], [3.86, 6.9, 5.1]], "Si": [[1.46, 3.88, 9.43], [10.04, 5.42, 3.75], [6.19, 5.48, 1.35], [5.48, 11.08, 1.81], [9.91, 4.16, 9.86], [7.59, 5.44, 8.2], [1.89, 4.24, 3.8], [8.98, 10.63, 8.39], [6.68, 9.87, 4.26], [6.11, 2.49, 0.14], [11.04, 7.86, 5.27], [6.02, 3.47, 6.79], [2.53, 7.68, 8.14], [6.62, 0.44, 6.76], [5.51, 7.67, 8.48], [2.13, 1.44, 4.99], [9.55, 9.91, 3.53], [9.3, 5.99, 0.75], [8.78, 1.53, 10.44], [2.45, 6.36, 5.59], [1.71, 8.32, 10.89], [4.67, 0.93, 9.2], [2.75, 10.57, 3.03], [9.46, 1.44, 2.09], [3.22, 2.62, 7.47], [4.71, 9.49, 10.72]]}}, "density": {"method": "The volume that VASP's r²SCAN+rVV10 gave after the learned potential's quench.", "known_error": "It was 4% from the measured density (root mean square) in 45 oxide glasses and dense films.", "g_per_cm3": 2.63}, "thermal_conductivity": {"method": "Calculated by the harmonic theory of Allen and Feldman, in r²SCAN+rVV10 without spin, by our plane-wave PAW DFT code. That relaxed the cell's atoms again at its volume, to 0.003 eV/Å, and found its force constants by perturbation theory, at 500 eV and Γ. They were interpolated to 4×4×4 wavevectors, with the long-ranged forces of the Born charges. A mode's diffusivity sums its couplings to the others by the heat flux, and we gave that sum's delta function a Gaussian's standard deviation of 1.3 meV, which is four spacings of the lower half of the modes. The modes have Bose–Einstein statistics, and the structure is frozen at every temperature. Anharmonicity, the long free paths of sound waves, any electrons' heat and a film's interfaces are left out.", "known_error": "It usually reads low, and it failed its check on films. For about 55 bulk oxide glasses at room temperature, it gave a median 0.8 of the measured value, and 0.65 to 1.1 for eight in ten. About a quarter of those were measured as diffusivities, which we multiplied by our own heat capacities. For 19 oxide and nitride films the median was 0.8 too, but that range was 0.5 to 1.6, and it predicted the changes between one laboratory's films no better than assuming none. In–Zn and In–Ga–Zn oxides read 0.45 to 0.75, and no oxide of Hf or Zr could be checked. Other temperatures are nearly unchecked, and the cold values can be much lower still, as Si₃N₄'s was at 100 K.", "cautions": ["Some of these results are doubtful; see the notes after them."], "at_300_k_w_per_m_k": 0.849, "along_x_y_and_z_at_300_k_w_per_m_k": [0.784, 0.867, 0.896], "by_temperature_w_per_m_k": {"100 K": 0.454, "150 K": 0.612, "200 K": 0.719, "250 K": 0.793, "300 K": 0.849, "400 K": 0.924, "500 K": 0.971, "600 K": 1.0}, "notes_on_the_results": {"cautions": ["In this cell, some interpolated modes away from Γ are imaginary, and are left out."]}}, "dielectric_response": {"method": "Perturbation theory in r²SCAN+rVV10 by our DFT code, on a shifted 2×2×2 mesh, with the ions' part from the harmonic modes at Γ. One soft mode can dominate that part in a cell.", "known_error": "These weren't themselves checked against measurements. In 356 oxide cells both constants were a median 2% above those of a method in VASP, whose static constant erred by about 25% against measured oxides. That one was 1.6 to 1.8 times too high for five of nine films with much La or Zr, and only 0.4 to 0.6 of the four highest measured constants, those of Nb₂O₅, SrTa₂O₆, LaLuO₃ and a bismuth borate.", "electronic_dielectric_constant": 2.5, "static_dielectric_constant": 7.48, "mean_born_charges_e": {"Ca": 2.34, "O": -1.72, "Si": 3.15}}, "run_times": ["r²SCAN+rVV10 relaxation, perturbation theory with a field and Allen–Feldman sums in our DFT code (102 atoms): 462 s on 16 vCPUs (AMD EPYC)."]}